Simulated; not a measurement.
{"formula": "Fe4RhPt", "space_group": "F-43m", "property": "magnetocrystalline anisotropy and orbital moments", "method": {"name": "r²SCAN with spin–orbit coupling, by second variation with a local stand-in for r²SCAN's exchange–correlation kernel in the spins' response", "program": "dft", "known_error": "We haven't tested its orbital moments against measurements."}, "notes": ["Orbital moments are means over a site's atoms, within atomic spheres, in second variation, and positive where parallel to the atom's spin.", "The finest k-mesh has 512 points, with 54 empty bands and a smearing of 0.1 eV.", "The remaining notes are on the crystal's structure and ground state.", "r²SCAN puts the magnetic metals Cr, Fe and Co too low in energy beside many of their compounds, so one that has been made can seem unstable, most of all where that element is among its competing phases.", "The magnetic orders were compared without spin–orbit coupling, which is strong on Rh, and can change which is lowest.", "r²SCAN can give a metal moments that are too large, or that the real one lacks, and can choose the wrong order."], "values": {"anisotropy_constant_MJ_per_m3": null, "spin_magnetisation_T": 1.87, "orbital_moments_μB": {"spins along a": {"Fe": 0.057, "Rh": 0.029, "Pt": 0.089}}}, "structure": {"cell": {"a": 6.748}, "sites": [["Fe", "16e", 0.6254, 0.6254, 0.6254], ["Rh", "4a", 0, 0, 0], ["Pt", "4c", 0.25, 0.25, 0.25]], "relaxed_in": "r²SCAN", "starting_structure": "a calculated one from the Alexandria database"}, "ground_state": {"method": "r²SCAN", "program": "dft", "energy_above_hull_meV_per_atom": 135, "magnetic_order": "ferromagnetic"}, "notes_on_the_results": {"notes": ["Spin–orbit coupling is added to the collinear state by second variation. In r²SCAN the spin moments within atomic spheres are Fe 2.91, Rh 0.77, Pt 0.38 μB.", "The crystal and its order are cubic, so to second order in the coupling no direction is favoured. The fourth-order constant that is left isn't calculated. In a metal it is usually some hundredths of a MJ/m³, but can be much more where an atom has a large orbital moment."]}, "run_times": {"this_property": ["r²SCAN single point with force-theorem magnetic anisotropy (6 atoms, 8×8×8 k-mesh, spin-polarised): 24 s on 4 vCPUs (AMD EPYC)."]}}